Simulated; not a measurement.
{"material": "amorphous Mg₀.₆Ba₀.₄O₁ on Si", "family": "amorphous insulators on silicon, germanium and other cubic channels", "design": {"channel": "Si", "host": "Mg", "guest": "Ba", "share": 0.4, "nitrogen": 0}, "what": "one periodic stack of amorphous Mg₀.₆Ba₀.₄O₁ and Si(001), with two interfaces", "formula": "Ba24Mg36O76Si88", "method": "A stack is periodic, with two abrupt interfaces on Si(001), and has no native oxide, interlayer, hydrogen or fixed charge. The insulator has just enough extra anions to take the electrons of the faces' cut bonds. The insulator was melted and quenched between the faces by the learned potential PET-MAD, with every mass set to 25 u, under restraints that keep the channel whole, its back bonds free of anions, the anions apart and the film unpolarised. Then r²SCAN relaxed it for up to about eight steps at one k-point, with the channel's inner planes held, and lined up the two sides by the potentials at their atoms. The insulator's edges are medians over 6 cells of the glass alone, which PET-MAD quenched and r²SCAN relaxed. They are from PBE0 with 1/ε∞ of exact exchange, in one snapshot of PET-MAD's zero-point and 300 K vibrations. The channel's edges are HSE06's at r²SCAN's lattice, with the valence edge raised as spin–orbit coupling raises r²SCAN's. The code is our DFT code, but for the channel's lattice and spin–orbit shift and the glass's ε∞, which are VASP's.", "check_against_measurements": {"summary": "This method failed its check, against internal photoemission from one group on 12 channels and photoemission from seven groups on silicon. Between channels, a change in the insulator's conduction edge over the channel's valence edge was 0.68 eV off (root mean square), where 0.5 was allowed and predicting no change gives 0.70. A change of insulator was 0.69 eV off for electrons, against 0.64, and 0.87 for holes, against 0.92. Without silica, both were about twice as far off as predicting no change. Against internal photoemission, the conduction edges of insulators other than silica lay 0.5 eV too low on silicon, on average, and 0.5 eV too high on germanium. Barriers for holes were 0.7 eV too high on average, and Al₂O₃'s and HfO₂'s on silicon 0.9 to 2.3 eV too high. Nine of the alloy channels weren't compared, SiGe among them. The channel's gap, which the barrier for electrons subtracts, is unchecked, as are the density, the permittivity and the bonds.", "properties": {}}, "caveats": ["The potential feels no long-range field, and it sets where the ions near the interface end up, and so the interface's dipole. Melting eight pairs again in r²SCAN moved their mean barriers by up to 0.7 eV, and the standard errors leave that out.", "A stack has a gap if r²SCAN gives it over 0.3 eV at its one k-point. The others are averaged in, and the mean is unsound if they are the majority.", "By our own rule, a cell is partly crystallised if its cations' strongest Bragg peak is over half a perfect crystal's. Glassy ones have 0.15 to 0.4 of it, and some lie between.", "The hybrid's gaps of these glasses can miss those of real films by about 2 eV either way. Silica's is 9.9 eV against a measured 8.9 (Afanas'ev and Stesmans, 2000)."], "against_photoemission": "This very pair wasn't compared. In the check's MgO on Si, the insulator's conduction edge over the channel's valence edge is 0.80 eV below one group's measured value, and the barrier for holes is 0.31 eV above what follows from that group's gap of the insulator. This design may miss by another amount.", "this_stack": {"electron_barrier_ev": 0.749, "hole_barrier_ev": 3.032, "r2scan_gap_at_one_k_point_ev": 0.695}, "mean_of_all_stacks": {"electron_barrier_ev": 1.052, "hole_barrier_ev": 2.729, "percent_with_a_gap": 90.0}, "partly_crystallised": false, "strongest_bragg_peak_of_the_cations": 0.21, "mean_atom_of_the_channel_faces": {"bonds_to_insulator_anions": 2.062, "bonds_to_insulator_cations": 0.0, "bonds_along_the_face": 0.0, "share_with_under_four_bonds": 0.0}, "largest_force_left_ev_angstrom": 0.082, "quench_ps": 13.8, "structure_from_learned_potential": {"lattice_angstrom": [[10.88, 0.0, 0.0], [0.0, 10.88, 0.0], [0.0, 0.0, 36.583]], "sites_fractional": [["Si", 0.9727, 0.9999, 0.3686], ["Si", 0.2621, 0.2707, 0.3723], ["Si", 0.9871, 0.469, 0.3729], ["Si", 0.2587, 0.7803, 0.3758], ["Si", 0.487, 0.9701, 0.3746], ["Si", 0.7628, 0.2659, 0.3716], ["Si", 0.479, 0.4808, 0.3706], ["Si", 0.7729, 0.7855, 0.376], ["Si", 0.1244, 0.3726, 0.3325], ["Si", 0.3782, 0.1223, 0.3386], ["Si", 0.1223, 0.884, 0.3361], ["Si", 0.3661, 0.6302, 0.3373], ["Si", 0.6256, 0.3787, 0.3346], ["Si", 0.8607, 0.1271, 0.3313], ["Si", 0.6261, 0.871, 0.3351], ["Si", 0.8764, 0.6274, 0.3406], ["Si", 0.9976, 0.2474, 0.2965], ["Si", 0.2514, 0.0033, 0.2986], ["Si", 0.0012, 0.7493, 0.2998], ["Si", 0.25, 0.503, 0.2975], ["Si", 0.5004, 0.2479, 0.2987], ["Si", 0.7426, 0.9966, 0.2961], ["Si", 0.4984, 0.7461, 0.2985], ["Si", 0.7533, 0.5059, 0.299], ["Si", 0.125, 0.125, 0.2602], ["Si", 0.375, 0.375, 0.2602], ["Si", 0.125, 0.625, 0.2602], ["Si", 0.375, 0.875, 0.2602], ["Si", 0.625, 0.125, 0.2602], ["Si", 0.875, 0.375, 0.2602], ["Si", 0.625, 0.625, 0.2602], ["Si", 0.875, 0.875, 0.2602], ["Si", 0.0, 0.0, 0.223], ["Si", 0.25, 0.25, 0.223], ["Si", 0.0, 0.5, 0.223], ["Si", 0.25, 0.75, 0.223], ["Si", 0.5, 0.0, 0.223], ["Si", 0.75, 0.25, 0.223], ["Si", 0.5, 0.5, 0.223], ["Si", 0.75, 0.75, 0.223], ["Si", 0.125, 0.375, 0.1859], ["Si", 0.375, 0.125, 0.1859], ["Si", 0.125, 0.875, 0.1859], ["Si", 0.375, 0.625, 0.1859], ["Si", 0.625, 0.375, 0.1859], ["Si", 0.875, 0.125, 0.1859], ["Si", 0.625, 0.875, 0.1859], ["Si", 0.875, 0.625, 0.1859], ["Si", 0.0, 0.25, 0.1487], ["Si", 0.25, 0.0, 0.1487], ["Si", 0.0, 0.75, 0.1487], ["Si", 0.25, 0.5, 0.1487], ["Si", 0.5, 0.25, 0.1487], ["Si", 0.75, 0.0, 0.1487], ["Si", 0.5, 0.75, 0.1487], ["Si", 0.75, 0.5, 0.1487], ["Si", 0.125, 0.125, 0.1115], ["Si", 0.375, 0.375, 0.1115], ["Si", 0.125, 0.625, 0.1115], ["Si", 0.375, 0.875, 0.1115], ["Si", 0.625, 0.125, 0.1115], ["Si", 0.875, 0.375, 0.1115], ["Si", 0.625, 0.625, 0.1115], ["Si", 0.875, 0.875, 0.1115], ["Si", 0.9979, 0.0015, 0.0712], ["Si", 0.2498, 0.2519, 0.0728], ["Si", 0.9982, 0.5053, 0.0741], ["Si", 0.2417, 0.759, 0.0747], ["Si", 0.495, 0.0061, 0.0741], ["Si", 0.7504, 0.2504, 0.0748], ["Si", 0.4954, 0.5052, 0.0742], ["Si", 0.7487, 0.7512, 0.0742], ["Si", 0.1236, 0.3786, 0.0357], ["Si", 0.3853, 0.1413, 0.034], ["Si", 0.1257, 0.8788, 0.0321], ["Si", 0.369, 0.6389, 0.0389], ["Si", 0.6322, 0.3859, 0.0398], ["Si", 0.8708, 0.1301, 0.0339], ["Si", 0.6183, 0.8783, 0.0377], ["Si", 0.8903, 0.6462, 0.0383], ["Si", 0.9679, 0.2894, 0.9979], ["Si", 0.2766, 0.9962, 0.999], ["Si", 0.0727, 0.7519, 0.9793], ["Si", 0.2309, 0.5325, 0.0018], ["Si", 0.5401, 0.2573, 0.9966], ["Si", 0.7146, 0.0217, 0.9998], ["Si", 0.473, 0.7769, 0.9991], ["Si", 0.7729, 0.5066, 0.0064], ["Mg", 0.7409, 0.6413, 0.8764], ["Ba", 0.3509, 0.9458, 0.5417], ["O", 0.2565, 0.1477, 0.836], ["Mg", 0.7864, 0.1537, 0.456], ["O", 0.5841, 0.2532, 0.7623], ["O", 0.5502, 0.0037, 0.4132], ["Ba", 0.4691, 0.6447, 0.6029], ["Mg", 0.5303, 0.7088, 0.5147], ["O", 0.5036, 0.2664, 0.6426], ["O", 0.4909, 0.7057, 0.959], ["O", 0.8833, 0.5297, 0.7935], ["O", 0.5454, 0.8683, 0.4921], ["O", 0.7958, 0.9776, 0.4687], ["Mg", 0.5549, 0.862, 0.829], ["Ba", 0.0752, 0.6025, 0.8974], ["Mg", 0.5447, 0.5211, 0.9475], ["Ba", 0.4823, 0.2203, 0.4414], ["Mg", 0.0256, 0.7177, 0.7107], ["O", 0.63, 0.1396, 0.9849], ["O", 0.6945, 0.7416, 0.8305], ["O", 0.3045, 0.5176, 0.9624], ["Ba", 0.5861, 0.5631, 0.8027], ["Mg", 0.9534, 0.3406, 0.5075], ["O", 0.5281, 0.9124, 0.882], ["O", 0.7766, 0.0924, 0.8996], ["O", 0.1999, 0.0772, 0.5066], ["O", 0.507, 0.0171, 0.8029], ["O", 0.0441, 0.121, 0.88], ["O", 0.7463, 0.9973, 0.7471], ["Mg", 0.837, 0.01, 0.7021], ["O", 0.6557, 0.1906, 0.4917], ["O", 0.9469, 0.7599, 0.9565], ["Mg", 0.2349, 0.2457, 0.7913], ["O", 0.8593, 0.393, 0.9889], ["Ba", 0.6357, 0.3635, 0.6957], ["O", 0.222, 0.8977, 0.8355], ["Ba", 0.6388, 0.8048, 0.7154], ["O", 0.4148, 0.1326, 0.5743], ["O", 0.0726, 0.5591, 0.7378], ["O", 0.2248, 0.0593, 0.9621], ["Mg", 0.3428, 0.1097, 0.7162], ["O", 0.0441, 0.4716, 0.4138], ["Ba", 0.1846, 0.5242, 0.5679], ["O", 0.9471, 0.235, 0.4657], ["Mg", 0.4377, 0.3695, 0.7507], ["O", 0.3725, 0.3739, 0.3801], ["O", 0.8462, 0.7055, 0.7222], ["Mg", 0.6819, 0.9476, 0.9096], ["Ba", 0.2678, 0.5242, 0.4365], ["O", 0.8814, 0.8889, 0.3841], ["Mg", 0.2958, 0.737, 0.8395], ["O", 0.2025, 0.7363, 0.4137], ["O", 0.3735, 0.8753, 0.3829], ["O", 0.0112, 0.2507, 0.9575], ["Mg", 0.4679, 0.2995, 0.5909], ["O", 0.3406, 0.2957, 0.7105], ["Mg", 0.3182, 0.6835, 0.9414], ["Ba", 0.6901, 0.983, 0.528], ["Ba", 0.769, 0.3315, 0.9179], ["Ba", 0.3107, 0.9553, 0.9009], ["O", 0.2413, 0.0936, 0.7617], ["O", 0.0833, 0.7506, 0.661], ["Ba", 0.5392, 0.2226, 0.8328], ["O", 0.712, 0.2317, 0.4118], ["O", 0.3513, 0.362, 0.4877], ["Mg", 0.647, 0.8935, 0.4462], ["Mg", 0.2534, 0.453, 0.8353], ["O", 0.2096, 0.2523, 0.4136], ["Ba", 0.1731, 0.1754, 0.5837], ["Ba", 0.0792, 0.3445, 0.7061], ["Mg", 0.1017, 0.0914, 0.6627], ["O", 0.9933, 0.0911, 0.7063], ["O", 0.5132, 0.5295, 0.7353], ["Ba", 0.8917, 0.8234, 0.7904], ["O", 0.0956, 0.829, 0.7469], ["Mg", 0.8742, 0.1232, 0.8572], ["Mg", 0.8787, 0.5396, 0.7405], ["Ba", 0.505, 0.0276, 0.6428], ["Mg", 0.7703, 0.7458, 0.9592], ["Mg", 0.1323, 0.2578, 0.8597], ["Mg", 0.532, 0.7323, 0.9002], ["Ba", 0.0437, 0.9759, 0.4625], ["O", 0.1048, 0.6067, 0.989], ["O", 0.8143, 0.4297, 0.5234], ["O", 0.1075, 0.3445, 0.5316], ["O", 0.4943, 0.0156, 0.7127], ["Mg", 0.1026, 0.027, 0.8366], ["O", 0.7129, 0.7532, 0.4153], ["Mg", 0.3257, 0.0067, 0.8042], ["O", 0.6422, 0.7087, 0.5589], ["O", 0.5653, 0.4066, 0.5568], ["Mg", 0.0634, 0.5238, 0.7904], ["O", 0.7913, 0.276, 0.8396], ["Ba", 0.728, 0.5287, 0.4404], ["O", 0.5939, 0.5525, 0.4951], ["O", 0.3565, 0.8387, 0.6148], ["Mg", 0.5806, 0.0701, 0.7555], ["O", 0.2033, 0.3978, 0.8838], ["O", 0.5881, 0.5505, 0.8952], ["O", 0.8505, 0.3808, 0.7187], ["Mg", 0.0266, 0.2661, 0.4187], ["O", 0.7475, 0.9307, 0.6635], ["O", 0.3826, 0.8922, 0.986], ["O", 0.1821, 0.6091, 0.822], ["O", 0.8735, 0.5187, 0.8792], ["Mg", 0.1272, 0.9916, 0.7313], ["O", 0.2358, 0.0002, 0.6856], ["Mg", 0.4485, 0.4717, 0.5178], ["Ba", 0.2523, 0.2933, 0.9443], ["O", 0.1754, 0.7864, 0.948], ["Mg", 0.2203, 0.2517, 0.5005], ["O", 0.3754, 0.6295, 0.5359], ["O", 0.0955, 0.3534, 0.8119], ["O", 0.5154, 0.3376, 0.9595], ["O", 0.3635, 0.377, 0.7996], ["O", 0.9422, 0.0374, 0.8145], ["Ba", 0.9119, 0.8334, 0.6262], ["Ba", 0.9751, 0.0199, 0.9402], ["Ba", 0.8478, 0.208, 0.7711], ["Mg", 0.3326, 0.3184, 0.6551], ["Mg", 0.6922, 0.5477, 0.5416], ["O", 0.5203, 0.5146, 0.4114], ["O", 0.1626, 0.252, 0.6482], ["O", 0.747, 0.9376, 0.9644], ["O", 0.0123, 0.0862, 0.4027], ["O", 0.3279, 0.4149, 0.6046], ["O", 0.4332, 0.7449, 0.8052], ["Ba", 0.2873, 0.6901, 0.7515], ["O", 0.8854, 0.3543, 0.3817], ["O", 0.7059, 0.5705, 0.9711], ["Mg", 0.2085, 0.873, 0.645], ["Mg", 0.671, 0.3242, 0.5227], ["Mg", 0.8833, 0.4253, 0.8351], ["O", 0.083, 0.9886, 0.6193], ["O", 0.7139, 0.7714, 0.9105], ["O", 0.3446, 0.7154, 0.8907]]}, "structure_after_r2scan": {"lattice_angstrom": [[10.88, 0.0, 0.0], [0.0, 10.88, 0.0], [0.0, 0.0, 36.583]], "sites_fractional": [["Si", 0.9747, 0.9982, 0.3676], ["Si", 0.2663, 0.2675, 0.3718], ["Si", 0.9923, 0.4674, 0.3723], ["Si", 0.2611, 0.7767, 0.3767], ["Si", 0.4911, 0.964, 0.3763], ["Si", 0.7682, 0.2645, 0.3694], ["Si", 0.482, 0.4803, 0.3702], ["Si", 0.7782, 0.7823, 0.3753], ["Si", 0.1276, 0.3696, 0.3323], ["Si", 0.3828, 0.1185, 0.3395], ["Si", 0.1259, 0.8815, 0.3366], ["Si", 0.3682, 0.6292, 0.3376], ["Si", 0.6276, 0.3781, 0.334], ["Si", 0.8638, 0.1247, 0.3301], ["Si", 0.6282, 0.8687, 0.3356], ["Si", 0.8807, 0.6256, 0.3403], ["Si", 0.9986, 0.2477, 0.296], ["Si", 0.2529, 0.0025, 0.2988], ["Si", 0.0028, 0.7501, 0.2995], ["Si", 0.2514, 0.5029, 0.2975], ["Si", 0.5002, 0.2469, 0.2987], ["Si", 0.7419, 0.9952, 0.2959], ["Si", 0.4989, 0.7463, 0.2984], ["Si", 0.7548, 0.5061, 0.2987], ["Si", 0.125, 0.125, 0.2602], ["Si", 0.375, 0.375, 0.2602], ["Si", 0.125, 0.625, 0.2602], ["Si", 0.375, 0.875, 0.2602], ["Si", 0.625, 0.125, 0.2602], ["Si", 0.875, 0.375, 0.2602], ["Si", 0.625, 0.625, 0.2602], ["Si", 0.875, 0.875, 0.2602], ["Si", 0.0, 0.0, 0.223], ["Si", 0.25, 0.25, 0.223], ["Si", 0.0, 0.5, 0.223], ["Si", 0.25, 0.75, 0.223], ["Si", 0.5, 0.0, 0.223], ["Si", 0.75, 0.25, 0.223], ["Si", 0.5, 0.5, 0.223], ["Si", 0.75, 0.75, 0.223], ["Si", 0.125, 0.375, 0.1859], ["Si", 0.375, 0.125, 0.1859], ["Si", 0.125, 0.875, 0.1859], ["Si", 0.375, 0.625, 0.1859], ["Si", 0.625, 0.375, 0.1859], ["Si", 0.875, 0.125, 0.1859], ["Si", 0.625, 0.875, 0.1859], ["Si", 0.875, 0.625, 0.1859], ["Si", 0.0, 0.25, 0.1487], ["Si", 0.25, 0.0, 0.1487], ["Si", 0.0, 0.75, 0.1487], ["Si", 0.25, 0.5, 0.1487], ["Si", 0.5, 0.25, 0.1487], ["Si", 0.75, 0.0, 0.1487], ["Si", 0.5, 0.75, 0.1487], ["Si", 0.75, 0.5, 0.1487], ["Si", 0.125, 0.125, 0.1115], ["Si", 0.375, 0.375, 0.1115], ["Si", 0.125, 0.625, 0.1115], ["Si", 0.375, 0.875, 0.1115], ["Si", 0.625, 0.125, 0.1115], ["Si", 0.875, 0.375, 0.1115], ["Si", 0.625, 0.625, 0.1115], ["Si", 0.875, 0.875, 0.1115], ["Si", 0.0011, 0.9976, 0.0708], ["Si", 0.2529, 0.2479, 0.073], ["Si", 0.998, 0.5045, 0.0746], ["Si", 0.2451, 0.7545, 0.0743], ["Si", 0.4974, 0.0025, 0.0737], ["Si", 0.754, 0.2465, 0.0748], ["Si", 0.4983, 0.5012, 0.0742], ["Si", 0.7507, 0.7471, 0.0747], ["Si", 0.1228, 0.3729, 0.0375], ["Si", 0.3866, 0.1364, 0.0333], ["Si", 0.1295, 0.8729, 0.0316], ["Si", 0.3686, 0.6292, 0.0381], ["Si", 0.637, 0.3825, 0.0399], ["Si", 0.8734, 0.1243, 0.0334], ["Si", 0.6205, 0.8704, 0.0378], ["Si", 0.895, 0.6488, 0.0382], ["Si", 0.9742, 0.284, 0.998], ["Si", 0.2816, 0.9863, 0.9984], ["Si", 0.0797, 0.7455, 0.9793], ["Si", 0.2243, 0.5218, 0.0022], ["Si", 0.5448, 0.2497, 0.9985], ["Si", 0.717, 0.0134, 0.9997], ["Si", 0.4749, 0.767, 0.9994], ["Si", 0.7815, 0.5017, 0.0078], ["Mg", 0.7503, 0.6187, 0.8772], ["Ba", 0.3666, 0.8933, 0.5355], ["O", 0.2646, 0.1026, 0.8342], ["Mg", 0.7985, 0.1446, 0.4525], ["O", 0.5987, 0.2071, 0.7576], ["O", 0.5561, 0.9934, 0.4153], ["Ba", 0.482, 0.6092, 0.603], ["Mg", 0.5771, 0.6788, 0.5182], ["O", 0.5177, 0.2149, 0.64], ["O", 0.4947, 0.6907, 0.9598], ["O", 0.8953, 0.4921, 0.7909], ["O", 0.5718, 0.8409, 0.496], ["O", 0.8061, 0.973, 0.4694], ["Mg", 0.563, 0.8261, 0.8274], ["Ba", 0.0821, 0.5468, 0.906], ["Mg", 0.5623, 0.511, 0.9492], ["Ba", 0.4926, 0.2175, 0.4366], ["Mg", 0.0353, 0.6748, 0.7062], ["O", 0.6329, 0.1323, 0.9848], ["O", 0.7028, 0.7059, 0.8295], ["O", 0.2889, 0.4981, 0.9619], ["Ba", 0.5905, 0.5269, 0.8023], ["Mg", 0.9745, 0.312, 0.5104], ["O", 0.5334, 0.8894, 0.8796], ["O", 0.7748, 0.0774, 0.898], ["O", 0.2177, 0.0514, 0.5042], ["O", 0.5141, 0.9744, 0.7987], ["O", 0.0488, 0.0871, 0.878], ["O", 0.7569, 0.9492, 0.7439], ["Mg", 0.8475, 0.9645, 0.6988], ["O", 0.664, 0.1925, 0.4859], ["O", 0.9567, 0.7616, 0.9554], ["Mg", 0.2498, 0.1994, 0.7891], ["O", 0.8679, 0.3897, 0.989], ["Ba", 0.6454, 0.319, 0.693], ["O", 0.222, 0.8558, 0.8333], ["Ba", 0.6475, 0.7575, 0.7113], ["O", 0.4578, 0.0846, 0.568], ["O", 0.0831, 0.5154, 0.7342], ["O", 0.2291, 0.0422, 0.9603], ["Mg", 0.354, 0.0652, 0.7119], ["O", 0.0483, 0.4689, 0.4137], ["Ba", 0.2033, 0.4847, 0.5693], ["O", 0.9581, 0.2257, 0.4653], ["Mg", 0.4511, 0.3251, 0.7485], ["O", 0.3746, 0.3735, 0.3798], ["O", 0.8547, 0.6609, 0.718], ["Mg", 0.6854, 0.9287, 0.9086], ["Ba", 0.274, 0.5175, 0.4361], ["O", 0.8839, 0.8881, 0.3841], ["Mg", 0.3006, 0.6975, 0.8388], ["O", 0.2048, 0.7326, 0.4151], ["O", 0.375, 0.8726, 0.385], ["O", 0.0212, 0.2483, 0.9573], ["Mg", 0.4943, 0.2573, 0.5878], ["O", 0.3532, 0.2533, 0.7076], ["Mg", 0.3255, 0.6609, 0.9412], ["Ba", 0.6838, 0.0111, 0.528], ["Ba", 0.7649, 0.3083, 0.9187], ["Ba", 0.3104, 0.927, 0.899], ["O", 0.2532, 0.049, 0.7582], ["O", 0.0903, 0.7056, 0.6558], ["Ba", 0.5515, 0.1729, 0.8302], ["O", 0.7196, 0.2257, 0.4096], ["O", 0.365, 0.3493, 0.4869], ["Mg", 0.661, 0.8828, 0.4479], ["Mg", 0.2654, 0.4104, 0.8321], ["O", 0.2164, 0.2478, 0.4136], ["Ba", 0.2037, 0.1268, 0.5788], ["Ba", 0.0926, 0.3013, 0.7027], ["Mg", 0.108, 0.0519, 0.6575], ["O", 0.0015, 0.0508, 0.702], ["O", 0.523, 0.4887, 0.7346], ["Ba", 0.8976, 0.7851, 0.787], ["O", 0.1023, 0.7885, 0.7424], ["Mg", 0.8787, 0.0945, 0.8558], ["Mg", 0.89, 0.4973, 0.7374], ["Ba", 0.5237, 0.9791, 0.638], ["Mg", 0.7816, 0.7386, 0.9595], ["Mg", 0.1437, 0.2188, 0.8575], ["Mg", 0.5392, 0.7106, 0.8996], ["Ba", 0.0502, 0.9623, 0.4591], ["O", 0.0995, 0.598, 0.9896], ["O", 0.8449, 0.3974, 0.5325], ["O", 0.1319, 0.3084, 0.5329], ["O", 0.5045, 0.9684, 0.7084], ["Mg", 0.1046, 0.9877, 0.8349], ["O", 0.7224, 0.7465, 0.4153], ["Mg", 0.3315, 0.9597, 0.8017], ["O", 0.673, 0.6689, 0.5662], ["O", 0.5871, 0.3745, 0.5569], ["Mg", 0.0751, 0.4791, 0.7873], ["O", 0.7964, 0.2454, 0.836], ["Ba", 0.7393, 0.5206, 0.4344], ["O", 0.6342, 0.513, 0.4983], ["O", 0.3633, 0.8028, 0.6106], ["Mg", 0.5906, 0.0241, 0.7513], ["O", 0.214, 0.3598, 0.8816], ["O", 0.5993, 0.5296, 0.8968], ["O", 0.8615, 0.3382, 0.7154], ["Mg", 0.0334, 0.2623, 0.4181], ["O", 0.7587, 0.887, 0.6594], ["O", 0.39, 0.8848, 0.9856], ["O", 0.2012, 0.566, 0.8161], ["O", 0.8803, 0.4891, 0.8792], ["Mg", 0.1369, 0.9506, 0.7266], ["O", 0.2426, 0.961, 0.6809], ["Mg", 0.47, 0.4482, 0.5181], ["Ba", 0.271, 0.2706, 0.9449], ["O", 0.1877, 0.7677, 0.9484], ["Mg", 0.2399, 0.2277, 0.4974], ["O", 0.4086, 0.6086, 0.5364], ["O", 0.1147, 0.3099, 0.808], ["O", 0.5206, 0.33, 0.9609], ["O", 0.3819, 0.3281, 0.7984], ["O", 0.9423, 0.9993, 0.8135], ["Ba", 0.9162, 0.7887, 0.6198], ["Ba", 0.9804, 0.0128, 0.9416], ["Ba", 0.8559, 0.1689, 0.7684], ["Mg", 0.3483, 0.2729, 0.6518], ["Mg", 0.7218, 0.5088, 0.551], ["O", 0.5237, 0.5116, 0.4116], ["O", 0.1769, 0.2112, 0.6436], ["O", 0.7498, 0.9299, 0.964], ["O", 0.0127, 0.085, 0.4019], ["O", 0.3517, 0.3724, 0.6028], ["O", 0.4402, 0.709, 0.8047], ["Ba", 0.2949, 0.6492, 0.7511], ["O", 0.8877, 0.3551, 0.3812], ["O", 0.7176, 0.5654, 0.9719], ["Mg", 0.2137, 0.8326, 0.6407], ["Mg", 0.6895, 0.333, 0.5135], ["Mg", 0.8812, 0.3984, 0.8342], ["O", 0.0884, 0.9478, 0.6142], ["O", 0.7209, 0.7533, 0.9105], ["O", 0.3531, 0.6863, 0.8903]]}, "definitions": "The barrier for holes is the channel's valence edge less the insulator's, and that for electrons is the insulator's conduction edge less the channel's. By our own rule, the glass's valence edge passes over one filled level for every 20 anions, which in oxides usually puts it 0.2 to 0.7 eV under the highest, and with nitrogen can put it further. Its conduction edge passes over up to as many empty levels that are spread over fewer than ten atoms.", "run_times": ["r²SCAN and HSE06 on the channel's crystal in our DFT code (8 atoms): 26 s on 16 vCPUs (Intel Xeon).", "melt, quench and vibrations of the glass with PET-MAD, 6 runs (110 atoms): 2,483 to 2,905 s each on 4 vCPUs (AMD EPYC).", "r²SCAN relaxation of the glass in our DFT code, 6 runs (110 atoms): 106 to 374 s each on 16 vCPUs (AMD EPYC, Intel Xeon).", "levels of the glass in our DFT code, once with HSE06 and twice with dielectric-dependent PBE0, 6 runs (110 atoms): 576 to 788 s each on 16 vCPUs (AMD EPYC, Intel Xeon).", "melt and quench of the insulator on the channel with PET-MAD, 10 runs (224 atoms): 533 to 1,401 s each on 16 vCPUs (AMD EPYC, Intel Xeon).", "r²SCAN relaxation of the stack in our DFT code, 10 runs (224 atoms): 156 to 349 s each on 16 vCPUs (AMD EPYC, Intel Xeon)."]}